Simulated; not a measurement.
{"formula": "KSr(CO3)F", "space_group": "P-6m2", "property": "infrared spectrum", "method": {"name": "r²SCAN, from the harmonic vibrations at Γ and the Born charges", "program": "dft", "known_error": "In our tests of r²SCAN on 200 measured infrared and Raman lines of 41 crystals, half of the frequencies were within 1.6% and nine in ten within 7%, soft ones worst, but no intensity was compared with a measurement."}, "notes": ["Only a few kinds of bond are examined in naming a mode's motion, so it may also stretch others.", "The lines are at their harmonic, transverse frequencies. Stability away from Γ wasn't calculated. Intensities are areas, averaged over directions and for a mole of the formula as it's written. A relative one has the largest as 100, and is null where symmetry forbids the line. Brackets give the direction of the field that is absorbed. Only the main shares of the kinetic energy are given.", "The remaining notes are on the crystal's structure and ground state.", "The gap in r²SCAN is typically 20 to 30% too narrow, by our tests."], "values": {"infrared_active_lines": 9, "strongest_line_cm-1": 1441, "its_intensity_km_per_mol": 2346, "total_intensity_km_per_mol": 3287, "highest_polar_longitudinal_frequency_cm-1": 1519, "lines": [{"frequency_cm-1": 66, "symmetry": "E′ (⊥ c)", "relative_intensity": 7, "raman_active": true, "kinetic_energy": "F 70%, K 30%"}, {"frequency_cm-1": 104, "symmetry": "E″", "relative_intensity": null, "raman_active": true, "kinetic_energy": "O 100%", "motion": "turns CO₃ groups"}, {"frequency_cm-1": 105, "symmetry": "A2″ (∥ c)", "relative_intensity": 4, "raman_active": false, "kinetic_energy": "K 57%, O 34%"}, {"frequency_cm-1": 116, "symmetry": "E′ (⊥ c)", "relative_intensity": 0, "raman_active": true, "kinetic_energy": "K 51%, F 21%, Sr 19%"}, {"frequency_cm-1": 133, "symmetry": "A2″ (∥ c)", "relative_intensity": 0, "raman_active": false, "kinetic_energy": "Sr 42%, K 24%, O 22%"}, {"frequency_cm-1": 202, "symmetry": "E′ (⊥ c)", "relative_intensity": 16, "raman_active": true, "kinetic_energy": "O 50%, Sr 38%", "motion": "shifts CO₃ groups"}, {"frequency_cm-1": 223, "symmetry": "A2′", "relative_intensity": null, "raman_active": false, "kinetic_energy": "O 100%", "motion": "turns CO₃ groups"}, {"frequency_cm-1": 376, "symmetry": "A2″ (∥ c)", "relative_intensity": 9, "raman_active": false, "kinetic_energy": "F 85%, Sr 15%"}, {"frequency_cm-1": 706, "symmetry": "E′ (⊥ c)", "relative_intensity": 2, "raman_active": true, "kinetic_energy": "O 93%", "motion": "bends CO₃ groups"}, {"frequency_cm-1": 863, "symmetry": "A2″ (∥ c)", "relative_intensity": 1, "raman_active": false, "kinetic_energy": "C 79%, O 21%", "motion": "bends CO₃ groups"}, {"frequency_cm-1": 1070, "symmetry": "A1′", "relative_intensity": null, "raman_active": true, "kinetic_energy": "O 100%", "motion": "stretches C–O symmetrically"}, {"frequency_cm-1": 1441, "symmetry": "E′ (⊥ c)", "relative_intensity": 100, "raman_active": true, "kinetic_energy": "C 74%, O 26%", "motion": "stretches C–O antisymmetrically"}]}, "structure": {"cell": {"a": 5.247, "c": 4.71}, "sites": [["K", "1a", 0, 0, 0], ["Sr", "1d", "1/3", "2/3", 0.5], ["C", "1f", "2/3", "1/3", 0.5], ["O", "3k", 0.8086, 0.1914, 0.5], ["F", "1c", "1/3", "2/3", 0]], "relaxed_in": "r²SCAN", "starting_structure": "a measured one from the Crystallography Open Database"}, "ground_state": {"method": "r²SCAN", "program": "dft", "energy_above_hull_meV_per_atom": 8, "magnetic_order": "none"}, "notes_on_the_results": {"notes": ["By symmetry, the optical modes are A1′ + E″, seen in Raman spectra alone; 4A2″, seen in infrared spectra alone; 5E′, seen in both Raman and infrared spectra; and A2′, seen in neither.", "The Born charges, as means over directions and each element's atoms, are 1.21 for K, 2.38 for Sr, 1.97 for C, −1.45 for O and −1.20 for F. A line's dipole needn't follow from the mean Born charges, since their principal values run from 0.14 to 2.89 for C, from −2.25 to −0.67 for O and from −1.76 to −0.92 for F."]}, "run_times": {"this_property": ["r²SCAN DFPT Γ-point phonons, permittivity and Born charges with their ground state (7 atoms, 5×5×5 k-mesh, further k-points of its own for the field's response): 36 s on 4 vCPUs (Intel Xeon)."]}}